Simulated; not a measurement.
{"formula": "Co8Al", "space_group": "I4/mmm", "property": "optical response and colour of a metal", "method": {"name": "r²SCAN", "program": "dft", "known_error": "In our tests on 21 metals, its reflectance near 633 nm missed the measured one by 4 percentage points in the median, but by 19 to 28 in copper, TiN and AuAl₂, and in an earlier test by 38 in VN."}, "notes": ["The spectrum is that of independent particles, without local fields or spin–orbit coupling. The free electrons' damping isn't calculated, but taken as 0.1 eV. The transitions between bands are smeared by 0.1 eV, and their lifetimes, which would smooth peaks and dips, are left out.", "A reflectance is a flat surface's at normal incidence, and the colour is that of its mirror reflection in daylight. They and ε are means over polarisations. The film is free-standing and has that mean ε, and the sunlight is AM1.5G. The sphere is far smaller than the wavelength, and a value for a range is a mean over photon energy. The dip is the lowest clear local minimum from 390 to 750 nm, and its place is only rough.", "These are the figures of the magnetic order that is given, and can change much with that order. The plasma energy and colour can be far off if the moments are false.", "The lowest plasmon is taken as the first energy at which ε₁ rises through zero with an ε₂ under 2, or under 5 if that zero is sharp. The strongest peak of energy loss can lie far higher. Over 8 eV ε₁ often grazes zero, so the plasmon can be many eV wide, and another zero could have counted. Its energy hasn't been tested against measurement.", "The remaining notes are on the crystal's structure and ground state.", "r²SCAN puts the magnetic metals Cr, Fe and Co too low in energy beside many of their compounds, so one that has been made can seem unstable, most of all where that element is among its competing phases.", "r²SCAN can give a metal moments that are too large, or that the real one lacks, and can choose the wrong order."], "values": {"unscreened_plasma_energy_of_free_electrons_eV": 5.43, "least_unscreened_plasma_energy_over_polarisations_eV": 5.08, "polarisation_of_plasmon_and_onset": "along c", "lowest_plasmon_eV": 12.95, "interband_onset_eV": null, "reflectance_percent": {"450 nm": 58, "550 nm": 63, "633 nm": 66, "650 nm": 65}, "permittivity_at_633_nm": {"ε1": -10, "ε2": 23}, "dip_in_reflectance": {"wavelength_nm": 420, "reflectance_percent": 54}, "interband_ε2": {"0.5 eV": 126, "0.75 eV": 59, "1 eV": 38, "1.25 eV": 25, "1.5 eV": 24, "2 eV": 22, "3 eV": 14, "5 eV": 4.9}, "plasmonic_quality_−ε1/ε2_at_633_nm": 0.45, "colour_CIELAB": {"L*": 84, "a*": 0, "b*": 5, "C*": 5}, "sunlight_absorbed_by_an_opaque_piece_percent": 31, "daylight_through_a_10_nm_film_percent": 21, "width_of_hyperbolic_range_eV": 0.0, "absorption_of_a_small_sphere_in_water_um2_per_um3": {"400 to 700 nm": 15, "700 to 1350 nm": 4.1}, "mean_interband_ε2_from_800_to_2500_nm": 47}, "structure": {"cell": {"a": 7.509, "c": 3.536}, "sites": [["Co", "8h", 0.3285, 0.3285, 0], ["Co", "8i", 0.3389, 0, 0], ["Al", "2a", 0, 0, 0]], "relaxed_in": "r²SCAN", "starting_structure": "a calculated one from the Alexandria database"}, "ground_state": {"method": "r²SCAN", "program": "dft", "energy_above_hull_meV_per_atom": 50, "magnetic_order": "ferromagnetic"}, "notes_on_the_results": {"notes": ["The free electrons' plasma energy is 5.43 eV (5.1 across c and 6.1 along c). The plasmon is given for light polarised along c, where the crystal conducts best. That polarisation's ε₁ first rises through zero at 6.16 eV, but with an ε₂ of 4.8 that is too damped to count as a plasmon. With such a loss a zero counts only if its width is under a fifth of its energy, and this one's width is 2.43 eV. The lowest zero that is sharp, or has little loss, is the plasmon at 12.95 eV.", "Up to 8 eV, the mean ε₂ of the transitions between bands has a local peak of 6.1 at 6.8 eV. For light polarised along c, the ε₂ of the transitions between bands is already over 1 at 0.3 eV, the lowest energy that is looked at, so no onset is given. A clear window, in which it stays under 1 just above the plasmon, is looked for only where the plasmon lies under 5 eV.", "The absorption of a small sphere of it in water has no strong, clear peak between 0.5 and 5 eV, but rises to 99 μm² per μm³ by 5 eV. The sphere's plasmon needs ε₁ near −3.5 and a small ε₂.", "From 6.16 eV to 6.31 eV, ε₁ is negative for one polarisation and positive for another, and that is the widest of several such stretches. But to count as hyperbolic it has to be larger in size than ε₂ in both, and no such range is 0.05 eV wide. Within that stretch it comes nearest at 6.22 eV, where ε is −0.25 + 4.7i across c and 0.24 + 4.9i along c."]}, "run_times": {"this_property": ["r²SCAN single point with independent-particle optics (9 atoms, 1,029 k-points, 74 empty bands, spin-polarised): 28 min on 4 vCPUs (AMD EPYC)."]}}